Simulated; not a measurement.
{"formula": "BaSb2S4", "space_group": "Cc", "property": "band gap", "method": {"name": "HSE06, without phonons or spin–orbit coupling, but for the values that name the coupling", "program": "dft", "known_error": "In our tests on 150 semiconductors to which it gave 1 to 4 eV, HSE06 missed the measured gap by 0.3 eV on average, and was up to about 1 eV too narrow in ionic ones."}, "notes": ["HSE06's band edges were sought on its k-mesh, at points where the ground state's bands lie at or near their edges, and where its own levels pointed to a narrower gap. So a place that symmetry doesn't fix is usually taken from those bands, and is only rough.", "The change that spin–orbit coupling makes to the gap is from HSE06 made self-consistent with it.", "In our tests on 16 gaps under 4 eV, HSE06 with the coupling was 0.2 eV narrower than measured on average, and it can be 1 eV narrower in an ionic crystal.", "Coordinates of k are in the reciprocal axes of the conventional cell."], "values": {"band_gap_eV": 2.45, "gap_type": "indirect", "valence_top_at": "zone-boundary point k = (0.5, 0.5, −0.5)", "conduction_bottom_at": "near k = (0.28, 0.39, −0.36)", "least_direct_gap_eV": 2.51, "least_direct_gap_at": "near k = (0.32, 0.42, −0.41)", "band_gap_with_spin_orbit_eV": 2.38, "least_direct_gap_with_spin_orbit_eV": 2.44}, "structure": {"cell": {"a": 9.007, "b": 12.47, "c": 8.153, "beta": 122.48}, "sites": [["Ba", "4a", 0, 0.1253, 0], ["Sb", "4a", 0.0204, 0.4934, 0.2437], ["Sb", "4a", 0.3391, 0.2467, 0.8575], ["S", "4a", 0.1185, 0.2621, 0.3787], ["S", "4a", 0.2601, 0.0521, 0.7806], ["S", "4a", 0.2643, 0.4701, 0.0748], ["S", "4a", 0.4181, 0.1923, 0.1965]], "relaxed_in": "r²SCAN+rVV10", "starting_structure": "a calculated one from the Alexandria database"}, "ground_state": {"method": "r²SCAN+rVV10", "program": "dft", "energy_above_hull_meV_per_atom": 88, "band_gap_eV": 1.99, "band_gap_with_spin_orbit_eV": 1.92, "magnetic_order": "none"}, "notes_on_the_results": {"notes": ["At their nearest, the two edges' k-points lie 0.17 Å⁻¹ apart.", "The remaining notes are on the crystal's structure and ground state.", "The crystal lies 88 meV per atom above another structure of this formula, a measured one (COD 1536099) in space group P2_1/c."]}, "run_times": {"this_property": ["HSE06 single point with band energies, 2 runs (14 atoms): 28 s (18 k-points, bands at 3 k-points) and 30 s (3×3×3 k-mesh, bands at 8 k-points) on 16 vCPUs (AMD EPYC).", "HSE06+SOC single point with band energies (14 atoms, 18 k-points, bands at 3 k-points): 1.8 min on 32 vCPUs (AMD EPYC).", "Together these used 74 vCPU-minutes."]}}